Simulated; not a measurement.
{"formula": "Ca4Ag3Sn", "space_group": "Pmm2", "property": "optical response and colour of a metal", "method": {"name": "r²SCAN", "program": "dft", "known_error": "In our tests on 21 metals, its reflectance near 633 nm missed the measured one by 4 percentage points in the median, but by 19 to 28 in copper, TiN and AuAl₂, and in an earlier test by 38 in VN."}, "notes": ["The spectrum is that of independent particles, without local fields or spin–orbit coupling. The free electrons' damping isn't calculated, but taken as 0.1 eV. The transitions between bands are smeared by 0.1 eV, and their lifetimes, which would smooth peaks and dips, are left out.", "A reflectance is a flat surface's at normal incidence, and the colour is that of its mirror reflection in daylight. They and ε are means over polarisations. The film is free-standing and has that mean ε, and the sunlight is AM1.5G. The sphere is far smaller than the wavelength, and a value for a range is a mean over photon energy.", "r²SCAN puts the filled d bands of Ag too high, so any transitions from them begin too low, in a true metal by some tenths of an eV.", "The lowest plasmon is taken as the first energy at which ε₁ rises through zero with an ε₂ under 2, or under 5 if that zero is sharp. The strongest peak of energy loss can lie far higher. Over 8 eV ε₁ often grazes zero, so the plasmon can be many eV wide, and another zero could have counted. Its energy hasn't been tested against measurement."], "caution": "The crystal's structure or ground state is in some doubt; see the notes after the results.", "values": {"unscreened_plasma_energy_of_free_electrons_eV": 3.58, "least_unscreened_plasma_energy_over_polarisations_eV": 2.57, "polarisation_of_plasmon_and_onset": "along a", "lowest_plasmon_eV": 10.59, "interband_onset_eV": null, "reflectance_percent": {"450 nm": 58, "550 nm": 60, "633 nm": 62, "650 nm": 62}, "permittivity_at_633_nm": {"ε1": -7.8, "ε2": 13}, "interband_ε2": {"0.5 eV": 59, "0.75 eV": 38, "1 eV": 32, "1.25 eV": 20, "1.5 eV": 16, "2 eV": 12, "3 eV": 4.3, "5 eV": 3.8}, "plasmonic_quality_−ε1/ε2_at_633_nm": 0.61, "colour_CIELAB": {"L*": 82, "a*": 2, "b*": 4, "C*": 4}, "sunlight_absorbed_by_an_opaque_piece_percent": 37, "daylight_through_a_10_nm_film_percent": 40, "width_of_hyperbolic_range_eV": 0.0, "absorption_of_a_small_sphere_in_water_um2_per_um3": {"400 to 700 nm": 37, "700 to 1350 nm": 6.5}, "mean_interband_ε2_from_800_to_2500_nm": 31}, "structure": {"cell": {"a": 4.017, "b": 4.761, "c": 11.496}, "sites": [["Ca", "1a", 0, 0, 0], ["Ca", "1b", 0, 0.5, 0.2909], ["Ca", "1c", 0.5, 0, 0.5013], ["Ca", "1d", 0.5, 0.5, 0.7827], ["Ag", "1a", 0, 0, 0.7133], ["Ag", "1b", 0, 0.5, 0.5728], ["Ag", "1c", 0.5, 0, 0.2197], ["Sn", "1d", 0.5, 0.5, 0.0663]], "relaxed_in": "r²SCAN", "starting_structure": "a calculated one from the Alexandria database"}, "ground_state": {"method": "r²SCAN", "program": "dft", "energy_above_hull_meV_per_atom": 64, "magnetic_order": "none"}, "notes_on_the_results": {"notes": ["The free electrons' plasma energy is 3.58 eV (4.6 along a, 3.2 along b and 2.6 along c). The plasmon is given for light polarised along a, where the crystal conducts best. That polarisation's ε₁ first rises through zero at 4.05 eV, but with an ε₂ of 2.6 that is too damped to count as a plasmon. With such a loss a zero counts only if its width is under a fifth of its energy, and this one's width is 1.73 eV. The lowest zero that is sharp, or has little loss, is the plasmon at 10.59 eV.", "Up to 8 eV, the mean ε₂ of the transitions between bands has a local peak of 4.4 at 5.4 eV. For light polarised along a, the ε₂ of the transitions between bands is already over 1 at 0.3 eV, the lowest energy that is looked at, so no onset is given. A clear window, in which it stays under 1 just above the plasmon, is looked for only where the plasmon lies under 5 eV.", "At 633 nm, depending on the polarisation, it reflects 66% along a, 57% along b and 63% along c, a contrast of 9 points.", "Between 0.5 and 5 eV, a small sphere of it in water absorbs with its most prominent peak at 3.56 eV, where its cross-section for each volume is 87 μm² per μm³ and ε is −2.1 + 2.8i for the polarisation that absorbs most. The sphere's plasmon needs ε₁ near −3.5 and a small ε₂.", "From 4.89 eV to 6.01 eV, ε₁ is negative for one polarisation and positive for another, and that is the widest of several such stretches. But to count as hyperbolic it has to be larger in size than ε₂ in both, and no such range is 0.05 eV wide. Within that stretch it comes nearest at 5.80 eV, where ε is 0.64 + 3.4i along a, −0.81 + 3.7i along b and −1.0 + 3.6i along c.", "The remaining notes are on the crystal's structure and ground state.", "Another structure of this formula, one from Alexandria in space group R-3m, lies 29 meV per atom below the crystal."]}, "run_times": {"this_property": ["r²SCAN single point with independent-particle optics (8 atoms, 288 k-points, 144-point k-mesh for the optics, 139 bands, k·p interpolation between the k-points): 3.1 min on 4 vCPUs (Intel Xeon)."]}}